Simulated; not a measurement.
{"title": "H₂(g) + CH₃* → H* + CH₄(g), at a surface In atom on InSb(110)", "sort": "exchange with a surface group", "process": "epitaxy on InSb from the vapour, or its doping, pretreatment or contamination", "equation": "H₂(g) + CH₃* → H* + CH₄(g)", "surface": "InSb(110): unreconstructed, and the face of cleavage rather than the usual one of growth. It is clean but for the reacting site. The site is two bonded surface atoms (In and Sb), of which the first bears CH₃ and the second H. The step takes place at the first of those two atoms. In the equation, * marks a group on the surface.", "molecules": ["hydrogen"], "series": [{"series": "exchange with a surface group, as the crystal changes (reaction: H₂(g) + CH₃* → H* + CH₄(g); face: (110); cover of the other sites: none; other atom's group: H)", "what_changes": "the crystal", "here": "InSb, at a surface In atom"}, {"series": "exchange with a surface group, as the reaction changes (crystal: InSb; face: (110); cover of the other sites: none; other atom's group: H; at a surface In atom)", "what_changes": "the reaction", "here": "H₂(g) + CH₃* → H* + CH₄(g)"}], "method": {"slab": "The slab has 5 atomic layers, and was built at the bulk's r²SCAN+rVV10 lattice constants. Its lowest layer is held, as is the underside's ending of H. The top's reconstruction and cover were chosen, and weren't tested against others. For this record DFT relaxed all but the 24 held atoms of the slab's 77 (In₃₀Sb₃₀CH₁₆), in a periodic cell of 13.83 by 13.04 Å at 90° (1.80 nm²) that is 27.5 Å high.", "dft": "Plane-wave PAW DFT in our DFT code, with a cutoff of 510 eV (around which the plane waves fade out), a 2×2 mesh of k-points shifted from Γ by 0.5 and 0.5 of a step, Gaussian smearing of 0.02 eV and a dipole correction. Each gas is one molecule in a box, at the same cutoff. Structures were converged on r²SCAN+rVV10's own forces, to 0.03 eV/Å unless a doubt says otherwise, by our optimiser, in which a learned potential only chooses the next point. Each energy is then a single point with a search for lower electronic states, magnetic ones included. The values in HSE06-D3(BJ), rev-vdW-DF2, RPBE and ωB97M-V are such single points on r²SCAN+rVV10's structures, and not those methods' own minima or saddles. RPBE has no dispersion term, so can put a state that dispersion binds, as it does a large adsorbed molecule, far too high.", "search": "Paths were searched with the potential PET-MAD (PET-MAD-S 1.6, learned from r²SCAN without spin), with D3(BJ) added. From 1 choice of reacting atoms it relaxed 112 poses with the bonds half made, tried to climb from 16 of them to saddles, and drove the bonds from 10 other starts, and found 26 paths, repeats included. 3 of the lowest paths were then tried in DFT. The record gives one that runs downhill from the gas if there is one, and otherwise the lowest, preferring those without side reactions. Each saddle has a negative curvature in DFT, and was followed down on both sides. A lower path, or another reaction altogether, may exist. Any barrier between the gas and the path's start wasn't searched for in DFT.", "zero_point_terms": "They are harmonic, from the vibrations of 11 atoms at and around the reacting bonds, with all the others held. Each is for r²SCAN+rVV10's own states, and needn't suit a method whose value is between others.", "warnings": "The optimiser's points go through the program's interface for dynamics, which can warn of a trajectory's energy whenever the search jumps to an unrelated structure. A real change of electronic state at a given structure shows against its single point, and is then listed as a doubt."}, "known_errors": ["This sort of step hasn't been checked against measurements. Where 17 of our saddles' energies from the gas were set against experiments, mostly for small molecules on silicon and metals, r²SCAN+rVV10 was off by 0.38 eV on average (70% of their mean size), and too low in 16. On the same structures the error was 0.30 eV (55%) in rev-vdW-DF2, 0.28 eV (51%) in RPBE.", "In 94 random steps of this kind, a second search with two to four times the tries found a path more than 0.1 eV lower, or one with no barrier, in 6, where barriers averaged 1.0 eV. Six slower ones hadn't ended, and neither search can find a mechanism that wasn't among its routes.", "On our structures, mostly of non-metals, VASP's single points repeated 133 of r²SCAN+rVV10's barriers to 0.008 eV on average (1% of their mean size), and 159 reaction energies to 0.012 eV (1%). A finer k-mesh moved such values by under 0.01 eV on average (under 1%), and by 0.17 eV at most.", "Energies are electronic ones, extrapolated to no smearing, with no zero-point, thermal or entropy terms and no spin–orbit coupling. They hold for this slab and coverage, and the slab's size wasn't varied for this case."], "reacting_bonds": {"site_and_mechanism": "the molecule's H atom bonds to the surface group's C atom, and the rest of the molecule stays on the surface", "bonds_to_form": ["H79–C74"], "bonds_to_break": ["H78–H79", "In8–C74"], "pairs_that_the_search_drew_together": ["H78–In8"]}, "outcome": "One saddle was found on the path.", "values": [{"quantity": "barrier", "definition": "The energy of the saddle less that of the path's start.", "eV": {"r²SCAN+rVV10": 1.33, "HSE06-D3(BJ)": 1.42, "rev-vdW-DF2": 1.32, "RPBE": 1.45, "ωB97M-V": 1.7}, "agreement": "The slab's 4 methods with dispersion span 0.38 eV, or 29% of r²SCAN+rVV10's value.", "zero_point_term_to_add_eV": {"r²SCAN+rVV10": 0.01}}, {"quantity": "saddle's energy from the gas", "definition": "The energy of the saddle less that of the reactants apart. It's negative where the saddle lies below the gas's level.", "eV": {"r²SCAN+rVV10": 1.25, "HSE06-D3(BJ)": 1.31, "rev-vdW-DF2": 1.26, "RPBE": 1.49, "ωB97M-V": 1.59}, "agreement": "The slab's 4 methods with dispersion agree on the sign, and span 0.34 eV, or 27% of r²SCAN+rVV10's value. RPBE, without dispersion, has the same sign as r²SCAN+rVV10.", "zero_point_term_to_add_eV": {"r²SCAN+rVV10": 0.06}}, {"quantity": "reverse barrier", "definition": "The energy of the saddle less that of the path's end.", "eV": {"r²SCAN+rVV10": 1.61, "HSE06-D3(BJ)": 1.69, "rev-vdW-DF2": 1.56, "RPBE": 1.69, "ωB97M-V": 1.96}, "agreement": "The slab's 4 methods with dispersion span 0.40 eV, or 25% of r²SCAN+rVV10's value.", "zero_point_term_to_add_eV": {"r²SCAN+rVV10": -0.11}}, {"quantity": "largest rise", "definition": "Each method's own largest rise from one state to a later one, between the reactants and the products, among the states that it calculated. In r²SCAN+rVV10 it's from the path's start to the saddle.", "eV": {"r²SCAN+rVV10": 1.33, "HSE06-D3(BJ)": 1.42, "rev-vdW-DF2": 1.32, "RPBE": 1.49, "ωB97M-V": 1.7}, "agreement": "The slab's 4 methods with dispersion span 0.38 eV, or 29% of r²SCAN+rVV10's value.", "zero_point_term_to_add_eV": {"r²SCAN+rVV10": 0.01}}, {"quantity": "adsorption energy", "definition": "The energy of the path's start less that of the reactants apart. It's negative where the gas binds, before it reacts. Only places near the reacting sites were searched.", "eV": {"r²SCAN+rVV10": -0.08, "HSE06-D3(BJ)": -0.11, "rev-vdW-DF2": -0.06, "RPBE": 0.04, "ωB97M-V": -0.11}, "agreement": "The slab's 4 methods with dispersion agree on the sign, and span 0.05 eV. RPBE, without dispersion, has the opposite sign to r²SCAN+rVV10.", "zero_point_term_to_add_eV": {"r²SCAN+rVV10": 0.05}}, {"quantity": "reaction energy", "definition": "The energy of the products apart less that of the reactants apart. It's negative where the step releases energy. The surface after was relaxed from this path's end, and may not be in its lowest form.", "eV": {"r²SCAN+rVV10": -0.15, "HSE06-D3(BJ)": -0.12, "rev-vdW-DF2": -0.14, "RPBE": -0.31, "ωB97M-V": -0.11}, "agreement": "The slab's 4 methods with dispersion agree on the sign, and span 0.04 eV, or 27% of r²SCAN+rVV10's value. RPBE, without dispersion, has the same sign as r²SCAN+rVV10.", "zero_point_term_to_add_eV": {"r²SCAN+rVV10": 0.14}}, {"quantity": "reaction energy to the lowest product found", "definition": "The same equation's energy, to the lowest product of a separate search over sites and conformers, which a learned potential proposed and DFT relaxed. No path to that product was calculated. This case's series take this value. In it In8 is bonded to H78, Sb5, Sb20 and Sb4; H78 is bonded to In8.", "eV": {"r²SCAN+rVV10": -0.39, "HSE06-D3(BJ)": -0.38, "rev-vdW-DF2": -0.35, "RPBE": -0.53, "ωB97M-V": -0.4}, "agreement": "The slab's 4 methods with dispersion agree on the sign, and span 0.05 eV, or 13% of r²SCAN+rVV10's value. RPBE, without dispersion, has the same sign as r²SCAN+rVV10."}, {"quantity": "reaction energy before anything leaves", "definition": "The energy of the path's end less that of the reactants apart.", "eV": {"r²SCAN+rVV10": -0.36, "HSE06-D3(BJ)": -0.38, "rev-vdW-DF2": -0.3, "RPBE": -0.2, "ωB97M-V": -0.36}, "agreement": "The slab's 4 methods with dispersion agree on the sign, and span 0.08 eV, or 22% of r²SCAN+rVV10's value. RPBE, without dispersion, has the same sign as r²SCAN+rVV10.", "zero_point_term_to_add_eV": {"r²SCAN+rVV10": 0.17}}, {"quantity": "desorption energy of what leaves", "definition": "The energy of the products apart less that of the path's end. It includes the surface's relaxation afterwards, and no barrier to it was searched for.", "eV": {"r²SCAN+rVV10": 0.21, "HSE06-D3(BJ)": 0.25, "rev-vdW-DF2": 0.16, "RPBE": -0.11, "ωB97M-V": 0.25}, "agreement": "The slab's 4 methods with dispersion agree on the sign, and span 0.09 eV, or 43% of r²SCAN+rVV10's value. RPBE, without dispersion, has the opposite sign to r²SCAN+rVV10.", "zero_point_term_to_add_eV": {"r²SCAN+rVV10": -0.03}}], "rate_constants": {"about": "log₁₀ of rates in s⁻¹ over one saddle at one site, by harmonic transition-state theory. Each takes its method's energies, and r²SCAN+rVV10's quantum vibrations of the atoms that the zero-point terms cover, with those under 50 cm⁻¹ raised to that. The spread is that of the methods with dispersion. It isn't the whole error, since tunnelling, other paths, anharmonic motion and the other atoms' entropy are left out. None is given where a barrier is too low for the theory, or from a molecule that the method binds by under 3kT. They haven't been checked against measurements, and aren't rates of growth or etching.", "tables": [{"of": "From the gas over the saddle. It's for a free site and an ideal gas at 1 Torr, and holds while adsorbed molecules mostly desorb again. None is given where they would mostly fill the site.", "rates": [{"celsius": 300, "log10_per_second": {"r²SCAN+rVV10": -7.8, "HSE06-D3(BJ)": -8.4, "rev-vdW-DF2": -7.9, "RPBE": -10.0, "ωB97M-V": -10.9}, "spread_in_decades": 3.1}, {"celsius": 400, "log10_per_second": {"r²SCAN+rVV10": -6.2, "HSE06-D3(BJ)": -6.7, "rev-vdW-DF2": -6.3, "RPBE": -8.1, "ωB97M-V": -8.8}, "spread_in_decades": 2.6}, {"celsius": 500, "log10_per_second": {"r²SCAN+rVV10": -5.0, "HSE06-D3(BJ)": -5.5, "rev-vdW-DF2": -5.1, "RPBE": -6.6, "ωB97M-V": -7.3}, "spread_in_decades": 2.3}]}, {"of": "Backwards from the path's end over the saddle. The molecule can desorb instead, so this doesn't rank gases by how readily they react.", "rates": [{"celsius": 300, "log10_per_second": {"r²SCAN+rVV10": -2.4, "HSE06-D3(BJ)": -3.1, "rev-vdW-DF2": null, "RPBE": null, "ωB97M-V": -5.4}}, {"celsius": 400, "log10_per_second": {"r²SCAN+rVV10": -0.4, "HSE06-D3(BJ)": -1.1, "rev-vdW-DF2": null, "RPBE": null, "ωB97M-V": -3.0}}, {"celsius": 500, "log10_per_second": {"r²SCAN+rVV10": null, "HSE06-D3(BJ)": 0.4, "rev-vdW-DF2": null, "RPBE": null, "ωB97M-V": -1.3}}]}]}, "states": {"about": "All of these are r²SCAN+rVV10's, unless a key names another method. An atom's number is its place in the cell, and a bonded neighbour is any atom within about 1.3 times the sum of the covalent radii, which at a saddle can be a mere contact. Energies count from the surface before the step, with any arriving gas far away. An imaginary wavenumber is from DFT's curvature along a direction that the optimiser's model gave, so its size is a lower limit. Stiff vibrations are the harmonic ones above 1300 cm⁻¹, of the atoms around the reacting bonds alone. A slab's gap and edges are those of the whole thin slab at its k-points, surface states and underside included, so they aren't the material's own. Those points omit Γ, so they can overstate even the slab's gap, and serve only to compare states. Where a molecule has no bound empty level, its LUMO is a state of its box. The dipole is the whole cell's, and is positive where its positive end is on top.", "in_order": [{"state": "the surface before the step", "is": "a minimum", "lengths_Å": {"In8–C74": 2.17}, "stiff_vibrations_per_cm": [1443, 1444, 1930, 3031, 3123, 3133], "bonded_neighbours_Å": {"In8": "C74 2.17, Sb5 2.83, Sb20 2.84, Sb4 2.97", "C74": "H75 1.09, H76 1.09, H77 1.09, In8 2.17"}, "bader_charges_e": {"In8": 0.76, "C74": -0.36}, "gap_eV": {"r²SCAN+rVV10": 1.49, "HSE06-D3(BJ)": 1.81}, "band_edges_from_the_vacuum_eV": {"r²SCAN+rVV10": {"highest_filled": -5.0, "lowest_empty": -3.51}, "HSE06-D3(BJ)": {"highest_filled": -5.14, "lowest_empty": -3.33}}, "dipole_e_Å": 0.28}, {"state": "the arriving gas", "is": "a molecule of H₂", "lengths_Å": {"H78–H79": 0.74}, "stiff_vibrations_per_cm": [4431], "bonded_neighbours_Å": {"H78": "H79 0.74", "H79": "H78 0.74"}, "bader_charges_e": {"H78": 0.0, "H79": 0.0}, "homo_lumo_gap_eV": {"r²SCAN+rVV10": 10.91, "HSE06-D3(BJ)": 11.48}}, {"state": "the path's start", "is": "a minimum", "energy_eV": -0.08, "lengths_Å": {"H79–C74": 4.19, "H78–H79": 0.75, "In8–C74": 2.17, "H78–In8": 4.88}, "stiff_vibrations_per_cm": [1443, 1444, 1927, 3030, 3124, 3130, 4338], "bonded_neighbours_Å": {"In8": "C74 2.17, Sb5 2.82, Sb20 2.85, Sb4 2.97", "C74": "H76 1.09, H77 1.09, H75 1.09, In8 2.17", "H78": "H79 0.75", "H79": "H78 0.75"}, "bader_charges_e": {"In8": 0.76, "C74": -0.37, "H78": 0.0, "H79": -0.01, "sum over the atoms from the gas": -0.01}, "gap_eV": {"r²SCAN+rVV10": 1.5, "HSE06-D3(BJ)": 1.81}, "dipole_e_Å": 0.31}, {"state": "the saddle", "is": "a saddle", "energy_eV": 1.25, "lengths_Å": {"H79–C74": 1.48, "H78–H79": 0.98, "In8–C74": 2.41, "H78–In8": 3.15}, "angles_deg": {"H78–H79–C74": 162, "In8–C74–H79": 74}, "imaginary_wavenumber_per_cm": 1087, "stiff_vibrations_per_cm": [1364, 1436, 1472, 1537, 1926, 2925, 3049, 3129], "bonded_neighbours_Å": {"In8": "C74 2.41, Sb5 2.77, Sb20 2.83, Sb4 3.00", "C74": "H77 1.09, H75 1.09, H76 1.10, In8 2.41", "H78": "H79 0.98, In9 2.01", "H79": "H78 0.98"}, "bader_charges_e": {"In8": 0.7, "C74": -0.39, "H78": -0.33, "H79": 0.21}, "gap_eV": {"r²SCAN+rVV10": 1.52, "HSE06-D3(BJ)": 1.83}, "dipole_e_Å": 0.37, "other_bonds_since_the_reactants": "In9–H78 formed"}, {"state": "the path's end", "is": "a minimum", "energy_eV": -0.36, "lengths_Å": {"H79–C74": 1.09, "H78–H79": 3.23, "In8–C74": 3.24, "H78–In8": 4.87}, "bonded_neighbours_Å": {"In8": "Sb5 2.74, Sb20 2.78, Sb4 2.87", "C74": "H75 1.09, H77 1.09, H79 1.09, H76 1.09", "H78": "In9 1.74", "H79": "C74 1.09"}, "bader_charges_e": {"In8": 0.54, "C74": -0.03, "H78": -0.36, "H79": 0.01}, "gap_eV": {"r²SCAN+rVV10": 1.53, "HSE06-D3(BJ)": 1.84}, "dipole_e_Å": 0.29, "other_bonds_since_the_reactants": "In9–H78 formed"}, {"state": "the surface after the step", "is": "a minimum", "lengths_Å": {"H78–In8": 4.89}, "stiff_vibrations_per_cm": [1711, 1940], "bonded_neighbours_Å": {"In8": "Sb5 2.74, Sb20 2.78, Sb4 2.88", "H78": "In9 1.74"}, "bader_charges_e": {"In8": 0.49, "H78": -0.36}, "gap_eV": {"r²SCAN+rVV10": 1.51, "HSE06-D3(BJ)": 1.82}, "band_edges_from_the_vacuum_eV": {"r²SCAN+rVV10": {"highest_filled": -5.1, "lowest_empty": -3.6}, "HSE06-D3(BJ)": {"highest_filled": -5.23, "lowest_empty": -3.41}}, "dipole_e_Å": 0.2, "other_bonds_since_the_reactants": "In9–H78 formed"}, {"state": "the leaving gas", "is": "a molecule of CH₄", "lengths_Å": {"H79–C74": 1.09}, "bonded_neighbours_Å": {"C74": "H77 1.09, H76 1.09, H75 1.09, H79 1.09", "H79": "C74 1.09"}, "bader_charges_e": {"C74": 0.02, "H79": 0.0}, "homo_lumo_gap_eV": {"r²SCAN+rVV10": 9.74, "HSE06-D3(BJ)": 10.18}}]}, "structures": {"about": "Positions in Å of the reacting groups and the atoms that hold them, with the vacuum along +z. The slab is periodic in its plane, so two bonded atoms may be printed a cell apart. The minima and saddles are r²SCAN+rVV10's.", "the path's start": "Sb4 2.40 4.96 16.46; Sb5 6.93 4.50 16.97; In8 4.92 6.48 16.78; In9 9.19 5.92 16.16; Sb20 4.63 7.98 14.38; C74 4.64 7.72 18.55; H75 5.52 8.35 18.67; H76 3.76 8.35 18.42; H77 4.52 7.09 19.42; H78 9.27 8.08 18.31; H79 8.83 7.56 18.61", "the saddle": "Sb4 2.41 5.05 16.51; Sb5 6.95 4.16 16.87; In8 5.16 6.24 16.48; In9 8.96 6.09 16.45; Sb20 4.68 8.03 14.35; C74 5.59 7.61 18.40; H75 5.85 8.67 18.45; H76 4.49 7.60 18.35; H77 5.86 7.10 19.33; H78 7.88 7.30 17.64; H79 6.91 7.37 17.78", "the path's end": "Sb4 2.30 4.97 16.41; Sb5 7.02 4.47 16.99; In8 4.95 6.06 16.14; In9 9.21 6.31 16.75; Sb20 4.66 8.10 14.27; C74 4.99 7.94 18.78; H75 4.96 8.70 19.55; H76 4.31 8.25 17.98; H77 4.66 6.99 19.20; H78 9.20 7.44 18.08; H79 6.01 7.86 18.40"}, "run_times": ["relaxations with the learned potential PET-MAD and D3(BJ) (77 atoms): 34 s on 8 vCPUs (AMD EPYC).", "search for the step's paths with the learned potential PET-MAD and D3(BJ), 2 runs (79 atoms): 861 to 1,419 s each on 16 vCPUs (AMD EPYC, Intel Xeon).", "r²SCAN+rVV10 relaxation in our DFT code, with the learned potential PET-MAD choosing the steps, 7 runs (74 to 79 atoms): 61 to 164 s each on 16 vCPUs (AMD EPYC, Intel Xeon).", "r²SCAN+rVV10 single point in our DFT code, with a search for lower electronic states, 10 runs (74 to 79 atoms): 138 to 381 s each on 16 vCPUs (AMD EPYC, AMD EPYC 9755, Intel Xeon).", "r²SCAN+rVV10 relaxation of a molecule in our DFT code, with the learned potential PET-MAD choosing the steps, 2 runs (2 to 5 atoms): 15 to 23 s each on 8 vCPUs (AMD EPYC).", "r²SCAN+rVV10 single point of a molecule in our DFT code, with a search for lower electronic states, 2 runs (2 to 5 atoms): 18 to 26 s each on 8 vCPUs (AMD EPYC, AMD EPYC 9755).", "r²SCAN+rVV10 search for saddles and their ends in our DFT code, with the learned potential PET-MAD choosing the steps (79 atoms): 1,615 s on 16 vCPUs (AMD EPYC).", "rev-vdW-DF2 single point of a molecule in our DFT code, with a search for lower electronic states, 2 runs (2 to 5 atoms): 9 to 17 s each on 8 vCPUs (AMD EPYC, AMD EPYC 9755).", "RPBE single point of a molecule in our DFT code, with a search for lower electronic states, 2 runs (2 to 5 atoms): 6 to 8 s each on 8 vCPUs (AMD EPYC, AMD EPYC 9755).", "HSE06-D3(BJ) single point of a molecule in our DFT code, with a search for lower electronic states, 2 runs (2 to 5 atoms): 9 to 21 s each on 8 vCPUs (AMD EPYC, AMD EPYC 9755).", "ωB97M-V single point of a molecule in our DFT code, with a search for lower electronic states, 2 runs (2 to 5 atoms): 22 to 60 s each on 8 vCPUs (AMD EPYC, AMD EPYC 9755).", "rev-vdW-DF2 single point in our DFT code, with a search for lower electronic states, 2 runs (74 to 77 atoms): 91 to 110 s each on 16 vCPUs (AMD EPYC).", "RPBE single point in our DFT code, with a search for lower electronic states, 2 runs (74 to 77 atoms): 143 to 155 s each on 16 vCPUs (AMD EPYC, Intel Xeon).", "HSE06-D3(BJ) single point in our DFT code, with a search for lower electronic states, 2 runs (74 to 77 atoms): 35 to 41 s each on one H100.", "ωB97M-V single point in our DFT code, with a search for lower electronic states, 2 runs (74 to 77 atoms): 93 to 98 s each on one H100.", "rev-vdW-DF2 single points on 4 structures in our DFT code, with a search for lower electronic states (79 atoms): 799 s on 16 vCPUs (AMD EPYC 9755).", "RPBE single points on 4 structures in our DFT code, with a search for lower electronic states (79 atoms): 641 s on 16 vCPUs (Intel Xeon 6975P-C).", "HSE06-D3(BJ) single points on 4 structures in our DFT code, with a search for lower electronic states (79 atoms): 113 s on one H100.", "ωB97M-V single points on 4 structures in our DFT code, with a search for lower electronic states (79 atoms): 371 s on one H100.", "r²SCAN+rVV10 force constants by finite differences in our DFT code, 5 runs (74 to 79 atoms): 873 to 2,543 s each on 16 vCPUs (AMD EPYC, AMD EPYC 9755, Intel Xeon).", "r²SCAN+rVV10 force constants by finite differences in our DFT code, 2 runs (2 to 5 atoms): 22 to 105 s each on 8 vCPUs (AMD EPYC, AMD EPYC 9755).", "search for the lowest product with the learned potential PET-MAD and D3(BJ), 2 runs (79 atoms): 72 to 109 s each on 16 vCPUs (Intel Xeon)."]}